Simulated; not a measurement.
{"formula": "Ag2Se", "space_group": "P2_12_12_1", "property": "relaxed structure and formation energy", "method": {"name": "r²SCAN", "program": "dft", "known_error": "On compounds other than oxides and halides in our tests, it missed measured formation enthalpies by 0.06 eV per atom and volumes by 1.6% on average. Its competing phases and elements may have used any of our builds. Put on one zero, their energies agreed within 0.13 meV per atom in nine of ten, but about one magnetic run in fifty ended in another state."}, "notes": ["A learned potential took the relaxation's first steps, and DFT finished it. No distortion of lower symmetry was looked for, except any that an order of spins or orbitals brings, so the crystal may be unstable against one.", "The hull is built from a list of measured and predicted phases of these elements, in the same method. Most of those were relaxed by a learned potential and then loosely by DFT, which in a few left the potential's cell as it was.", "In our tests the cohesive energies of 22 transition metals missed by 0.4 eV per atom on average, and a compound carries its elements' errors in proportion.", "A label such as Ag1 counts that element's sites, in the structure's order.", "The formation energy is relative to fcc Ag and trigonal Se.", "r²SCAN puts Cu's and Ag's filled d levels too high, so such a compound's gap is typically 0.6 to 1.1 eV too narrow, and can close."], "caution": "Some of these results are doubtful; see the notes after them.", "values": {"formation_energy_eV_per_atom": -0.133, "energy_above_hull_meV_per_atom": 0, "cohesive_energy_eV_per_atom": 2.89, "band_gap_eV": 0.0, "states_at_fermi_level_per_eV_per_atom": 0.017, "unenhanced_sommerfeld_coefficient_mJ_per_K2_per_mol_of_atoms": 0.04, "density_g_per_cm3": 8.11, "volume_Å3_per_atom": 20.11, "magnetic_order": "none", "dimensions_of_bonding": 3, "is_polar": false, "nearest_neighbours_Å": {"Ag–Se": 2.65}, "neighbours": {"Ag1": "4 Se (3 at 2.65 to 2.81 and 1 at 3.31 Å) and 5 Ag at 2.93 to 3.15 Å [1 more Se at 3.65 Å]", "Ag2": "4 Se at 2.68 to 3.12 Å and 5 Ag at 2.93 to 3.15 Å", "Se": "8 Ag at 2.65 to 3.31 Å"}, "lowest_mixture_of_other_formulas": [{"formula": "Ag5Se3", "space_group": "P-1", "share_of_atoms": 0.889, "formation_energy_eV_per_atom": -0.081, "structure_is_from": "Alexandria"}, {"formula": "Ag", "share_of_atoms": 0.111}], "energy_above_that_mixture_meV_per_atom": -60}, "measured": ["Measured at 290 K: a = 4.336 Å, b = 7.070 Å and c = 7.774 Å (Yu and Yun, Acta Crystallographica E, 2011; COD 2230972). The relaxed volume is 1.3% larger. In the measured cell, the relaxed fractional coordinates put every atom within 0.19 Å of its measured place. One Ag atom's 5 nearest Ag in the measured crystal lie at a mean of 3.07 Å, and in the relaxed one the same atoms lie at a mean of 2.99 Å. Either the calculation or the measurement may be at fault, since published coordinates are often much less sure than the cell.", "The measured enthalpy of formation is −0.148 eV per atom, at 298 K, by solid-state galvanic cell measurements, taken here to be of the form with space group P2_12_12_1 (Osadchii and Echmaeva, American Mineralogist, 2007).", "The measured hardness is about 0.343 GPa, a Vickers hardness, under 2.94 N, at room temperature, by indentation, on a polycrystal (Liu et al., Nature Communications, 2024).", "The measured standard entropy is 50 J/(K·mol of atoms), at 298 K, by solid-state galvanic cell measurements (Osadchii and Echmaeva, American Mineralogist, 2007).", "A measured enthalpy of formation is usually for about 298 K, and from the elements in their standard states. It includes zero-point motion and the heat that the compound and its elements take up from 0 K, which a calculated formation energy leaves out.", "Measured: band gap 0.15 eV (β, orthorhombic, bulk).", "Measured: band gap 0.2 eV (polycrystal).", "Measured: cohesive energy 2.91 eV per atom (heats of formation).", "Measured: density 8.24 g/cm³ (α, orthorhombic, X-ray).", "Measured: density 8.2 g/cm³ (orthorhombic).", "Measured: density 8 g/cm³.", "Measured: formation enthalpy -38 kJ/mol (298 K).", "Measured: formation enthalpy -9 kcal/mol (298 K).", "Measured: formation enthalpy -37.67 kJ/mol.", "Measured: volume 19.86 Å³/atom (290 K, diffraction).", "Measured: volume 19.80 Å³/atom (diffraction)."], "structure": {"cell": {"a": 4.441, "b": 7.067, "c": 7.691}, "sites": [["Ag", "4a", 0.0204, 0.2313, 0.3757], ["Ag", "4a", 0.1861, 0.6181, 0.5564], ["Se", "4a", 0.1209, 0.9931, 0.6618]], "relaxed_in": "r²SCAN", "before_relaxation": {"source": "a measured one from the Crystallography Open Database", "space_group": "P2_12_12_1", "cell": {"a": 4.336, "b": 7.07, "c": 7.774}, "sites": [["Ag", "4a", 0.0255, 0.2256, 0.3615], ["Ag", "4a", 0.1463, 0.615, 0.549], ["Se", "4a", 0.1124, 0.9979, 0.6527]]}}, "notes_on_the_results": {"notes": ["The states at the Fermi level are averaged over about 0.1 eV. The mesh of k-points doesn't resolve so few, so they and the Sommerfeld coefficient are only rough.", "Through its 4 Se, each Ag shares edges with 5 Ag, and corners with 18 Ag (Ag–Se–Ag 65 to 157°).", "Another structure of this formula, one from the Materials Project in space group Pnma, lies 9 meV per atom above the crystal.", "The relaxed crystal is itself among the listed phases, one from the Materials Project, and the Materials Project or the COD lists a sample in its space group.", "No lower state came from starting with parallel spins.", "It has no gap, as the valence and conduction bands overlap, by at least 0.10 eV."]}, "run_times": {"relaxation_and_ground_state": ["r²SCAN single point, 4 runs (12 atoms): from 24 s (144 k-points, light settings) to 41 s (144 k-points, spin-polarised, light settings) on 4 vCPUs (AMD EPYC), summing to 2.1 min.", "r²SCAN single point (12 atoms, 400 k-points): 17 s on 16 vCPUs (AMD EPYC).", "r²SCAN relaxation (12 atoms, 160 k-points, 6 steps): 21 s on 16 vCPUs (AMD EPYC).", "r²SCAN single point with band energies, 2 runs (12 atoms, 180 k-points): 22 s (bands at 177 k-points) and 57 s (bands at 552 k-points) on 16 vCPUs (AMD EPYC).", "r²SCAN single point with band energies, 2 runs (12 atoms, 180 k-points, bands at 25 k-points): 39 to 46 s each on 4 vCPUs (AMD EPYC).", "Together these used 45 vCPU-minutes."]}}